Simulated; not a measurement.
{"title": "On fluorinated β-Ga₂O₃(010), with 11.6 F per nm², CH₃COCl hands one Cl to one Ga atom, and leaves with one of the surface's halogen atoms", "sort": "barrier of a ligand exchange", "process": "A model of a step in thermal atomic layer etching. Materials and reagents are varied systematically, so this pair needn't be a known or workable etch.", "equation": "F* + CH₃COCl → Cl* + CH₃COF", "notation": "A star marks what is bound to the surface. Each gas is the one written molecule, though some would condense or form dimers, as those of Al and Ga do strongly.", "surface": "fluorinated β-Ga₂O₃(010), with 11.6 F per nm². The reacting atom is one of the top Ga atoms, chosen for its bonds to F. It starts with 3 F and 2 O as neighbours, of which no F is terminal. Only paths that hand the ligand to that atom were searched.", "series": [{"series": "On fluorides and fluorinated surfaces, CH₃COCl hands one Cl to a metal atom, and leaves with one of the surface's halogen atoms", "what_changes": "the surface", "here": "fluorinated β-Ga₂O₃(010), with 11.6 F per nm²"}, {"series": "On fluorinated β-Ga₂O₃(010), with 11.6 F per nm², a reagent hands one Cl to one Ga atom, and leaves with one of the surface's halogen atoms", "what_changes": "the reagent", "here": "CH₃COCl"}], "method": {"slab": "The slab was cut from the bulk crystal, with 6 planes, of which the lowest 2 are held. Some of the top layer's O were each exchanged for two F, at places that were sought with the learned potential PET-MAD and ranked in r²SCAN+rVV10. Its back has the same ending, which is held too. For this record DFT relaxed all but the 48 held atoms of the slab's 136 (Ga₄₈O₅₆F₃₂), in a periodic cell of 11.59 by 12.21 Å at 104° (1.37 nm²) that is 27.5 Å high.", "dft": "Plane-wave PAW DFT, with a cutoff of 570 eV (around which the plane waves fade out), the Γ point alone, Gaussian smearing of 0.02 eV and a dipole correction. Each gas is one molecule in a box, at the same cutoff. Structures were converged on r²SCAN+rVV10's own forces, to 0.03 eV/Å unless a doubt says otherwise, by our optimiser, in which a learned potential only chooses the next point. Each energy is then a single point with a search for lower electronic states, magnetic ones included. The values in HSE06-D3(BJ), rev-vdW-DF2, RPBE and ωB97M-V are such single points on r²SCAN+rVV10's structures, and not those methods' own minima or saddles. RPBE has no dispersion term, so can put a state that dispersion binds, as it does a large adsorbed molecule, far too high.", "search": "Paths were searched with the potential PET-MAD (PET-MAD-S 1.6, learned from r²SCAN without spin), with D3(BJ) added. From 16 choices of reacting atoms it relaxed 209 poses with the bonds half made, tried to climb from 37 of them to saddles, and drove the bonds from 20 other starts, and found 21 paths, repeats included. The choices were of these sorts: C goes to a terminal F that isn't bonded to that Ga atom; C goes to a bridging F of the same Ga atom; C goes to a bridging F that isn't bonded to that Ga atom. 3 of the lowest paths were then tried in DFT. The record gives one that runs downhill from the gas if there is one, and otherwise the lowest, preferring those without side reactions. Each saddle has a negative curvature in DFT, and was followed down on both sides. A lower path, or another reaction altogether, may exist. Any barrier between the gas and the path's start wasn't searched for in DFT. Where a path's products lie above its saddle, it was ranked mostly by their energy in the potential. The potential also searched for deeper bound states, from about 30 starts in which the ligand had already passed.", "zero_point_terms": "They are harmonic, from the vibrations of 15 atoms at and around the reacting bonds, with all the others held.", "warnings": "The optimiser's points go through the program's interface for dynamics, which can warn of a trajectory's energy whenever the search jumps to an unrelated structure. A real change of electronic state at a given structure shows against its single point, and is then listed as a doubt."}, "known_errors": ["This sort missed our check against the temperatures at which chlorosilanes begin to exchange Cl for F on fluoride powders, which tests only an order. Over 14 cases, the path's highest point over the free reagent in r²SCAN+rVV10 put 16 of 22 like pairs (73%) in the measured order, where the mark was 75% and chance gives 50%. No other reagent or sort of surface was tested. Si(CH₃)₄, which doesn't react, lay above SiCl₄ on 5 of the 5 fluorides that have both values, where the mark was 5 of 6. No single step's measured barrier was found.", "A search with twice the effort and another seed led DFT to a highest saddle or a product over 0.1 eV lower in 8 of 28 repeated cases (by up to 1.19 eV), and to another sort of outcome in 3. On bare oxides alone, it found a lower one in 4 of 7. A finer k-mesh changed 14 cases' energies by 0.003 eV on average (0.4% of their mean size), and by at most 0.01.", "Molecules and crystals passed our check of the changes between like cases, against measured or tabulated enthalpies, which include the vibrations that these energies lack. r²SCAN+rVV10's mean errors, with their shares of the enthalpies' mean size, were 0.17 eV (5%) for 19 sublimations of halides, 0.10 eV (9%) for 13 gaseous dimers and adducts, 0.31 eV (33%) for 9 gas reactions that each exchange two to four F for Cl (half of it from InF₃ alone) and 0.33 eV (35%) for 4 reactions that form gaseous acetylacetonates. In the first two groups its values mostly lie above the enthalpies. On r²SCAN+rVV10's structures the four shares were 4, 8, 50 and 52% in HSE06-D3(BJ); 11, 10, 39 and 46% in rev-vdW-DF2; 43, 42, 41 and 53% in RPBE; 4, 5, 35 and 24% in ωB97M-V.", "Energies are electronic ones, extrapolated to no smearing, with no zero-point, thermal or entropy terms and no spin–orbit coupling. They hold for this slab and coverage, and the slab's size wasn't varied for this case."], "doubts": ["Some of these results are doubtful; see the notes after them."], "reacting_bonds": {"site_and_mechanism": "C goes to a terminal F that isn't bonded to that Ga atom", "bonds_to_form": ["Cl139–Ga125", "C137–F134"], "bonds_to_break": ["C137–Cl139"]}, "outcome": "One saddle was found on the path. After that the atoms had to be dragged into the product's bonding, and fell out of it when they were let go, so the path's end is no minimum. This path's largest rise is from the adsorbed complex to the products apart. The path goes by way of an ion pair: in intermediate 1, C₂H₃O is held as a cation, with a Bader charge of +0.8. Off this path, a larger rise is the leaving molecule's desorption (with any later settling of the surface), after the exchange, from the most strongly bound state that a separate search found.", "values": [{"quantity": "barrier, for a part of the step", "definition": "The energy of the saddle less that of the adsorbed complex. The path itself starts 0.25 eV above the latter, and no barrier between those two was calculated.", "eV": {"r²SCAN+rVV10": 0.29, "HSE06-D3(BJ)": 0.38, "rev-vdW-DF2": 0.29, "RPBE": 0.31, "ωB97M-V": 0.31}, "agreement": "The slab's 4 methods with dispersion span 0.09 eV, or 31% of r²SCAN+rVV10's value.", "zero_point_term_to_add_eV": {"r²SCAN+rVV10": -0.04}}, {"quantity": "saddle's energy from the gas, for a part of the step", "definition": "The energy of the saddle less that of the reactants apart. It's negative where the saddle lies below the gas's level.", "eV": {"r²SCAN+rVV10": -0.91, "HSE06-D3(BJ)": -0.72, "rev-vdW-DF2": -0.68, "RPBE": 0.17, "ωB97M-V": -0.89}, "agreement": "The slab's 4 methods with dispersion agree on the sign, and span 0.23 eV, or 25% of r²SCAN+rVV10's value. RPBE, without dispersion, has the opposite sign to r²SCAN+rVV10.", "zero_point_term_to_add_eV": {"r²SCAN+rVV10": 0.01}}, {"quantity": "largest rise", "definition": "Each method's own largest rise from one state to a later one, between the reactants and the products, among the path's states that it calculated. In r²SCAN+rVV10 it's from the adsorbed complex to the products apart.", "eV": {"r²SCAN+rVV10": 0.7, "HSE06-D3(BJ)": 0.49, "rev-vdW-DF2": 0.53, "RPBE": 0.31, "ωB97M-V": 0.6}, "agreement": "The slab's 4 methods with dispersion span 0.21 eV, or 30% of r²SCAN+rVV10's value.", "zero_point_term_to_add_eV": {"r²SCAN+rVV10": -0.03}}, {"quantity": "adsorption energy", "definition": "The energy of the adsorbed complex less that of the reactants apart. It's negative where the gas binds, before it reacts. Only places near the reacting sites were searched.", "eV": {"r²SCAN+rVV10": -1.2, "HSE06-D3(BJ)": -1.1, "rev-vdW-DF2": -0.97, "RPBE": -0.13, "ωB97M-V": -1.2}, "agreement": "The slab's 4 methods with dispersion agree on the sign, and span 0.23 eV, or 19% of r²SCAN+rVV10's value. RPBE, without dispersion, has the same sign as r²SCAN+rVV10.", "zero_point_term_to_add_eV": {"r²SCAN+rVV10": 0.05}}, {"quantity": "reaction energy", "definition": "The energy of the products apart less that of the reactants apart. It's negative where the step releases energy. The surface after was relaxed from this path's end, and may not be in its lowest form.", "eV": {"r²SCAN+rVV10": -0.49, "HSE06-D3(BJ)": -0.61, "rev-vdW-DF2": -0.44, "RPBE": -0.33, "ωB97M-V": -0.6}, "agreement": "The slab's 4 methods with dispersion agree on the sign, and span 0.17 eV, or 35% of r²SCAN+rVV10's value. RPBE, without dispersion, has the same sign as r²SCAN+rVV10.", "zero_point_term_to_add_eV": {"r²SCAN+rVV10": 0.02}}, {"quantity": "reaction energy once the surface has settled", "definition": "The same equation's energy, with the surface after in the lowest form that a separate search found for the ligand on that atom. It was relaxed by DFT, at a cutoff of 570 eV throughout, and no path to it was calculated. This record's doubts don't cover that form.", "eV": {"r²SCAN+rVV10": -0.55, "rev-vdW-DF2": -0.5, "RPBE": -0.34, "HSE06-D3(BJ)": -0.69, "ωB97M-V": -0.61}, "agreement": "The slab's 4 methods with dispersion agree on the sign, and span 0.19 eV, or 35% of r²SCAN+rVV10's value. RPBE, without dispersion, has the same sign as r²SCAN+rVV10."}, {"quantity": "energy of the deepest bound state that a separate search found", "definition": "From the reactants apart. The potential proposed it, and DFT relaxed it. The way into it wasn't calculated. In it the exchange is done, and the molecule that is to leave is still adsorbed. It has the bonds Ga118–Cl139 2.14, Ga125–O138 1.98, F134–C137 1.32, C137–O138 1.21 and C137–C140 1.47 Å.", "eV": {"r²SCAN+rVV10": -1.63, "HSE06-D3(BJ)": -1.62, "rev-vdW-DF2": -1.3, "RPBE": -0.38, "ωB97M-V": -1.7}, "agreement": "The slab's 4 methods with dispersion agree on the sign, and span 0.40 eV, or 25% of r²SCAN+rVV10's value. RPBE, without dispersion, has the same sign as r²SCAN+rVV10."}, {"quantity": "rise from that state", "definition": "The energy of the leaving gas and the surface after the step, less that state's. It is the leaving molecule's desorption (with any later settling of the surface), after the exchange, from the most strongly bound state that a separate search found. It matters only if the molecule reaches that state. The other values count from the path's own states.", "eV": {"r²SCAN+rVV10": 1.14, "HSE06-D3(BJ)": 1.01, "rev-vdW-DF2": 0.86, "RPBE": 0.05, "ωB97M-V": 1.1}, "agreement": "The slab's 4 methods with dispersion span 0.28 eV, or 25% of r²SCAN+rVV10's value."}], "notes": ["Once the gas had left, the ligand moved to another atom, from Ga125 to Ga118.", "Where two minima follow each other on the path, the saddle between them wasn't located. They can differ in conformation or in bonding.", "The potential also found a route to the products apart with no saddle, whose top it puts at -0.5 eV, so the gas may be able to leave without crossing this one.", "No rate is given, since the barrier or the vibrations that were calculated don't support one."], "states": {"about": "All of these are r²SCAN+rVV10's, unless a key names another method. An atom's number is its place in the cell, and a bonded neighbour is any atom within about 1.3 times the sum of the covalent radii, which at a saddle can be a mere contact. Energies count from the surface before the step, with any arriving gas far away. An imaginary wavenumber is from DFT's curvature along a direction that the optimiser's model gave, so its size is a lower limit. Stiff vibrations are the harmonic ones above 1300 cm⁻¹, of the atoms around the reacting bonds alone. A slab's gap and edges are those of the whole thin slab at its k-points, surface states and underside included, so they aren't the material's own. Where a molecule has no bound empty level, its LUMO is a state of its box. The dipole is the whole cell's, and is positive where its positive end is on top.", "in_order": [{"state": "the surface before the step", "is": "a minimum", "bonded_neighbours_Å": {"Ga125": "O102 1.85, O116 1.87, F109 1.93, F131 1.94, F129 1.98", "F134": "Ga118 1.74"}, "bader_charges_e": {"Ga125": 2.11, "F134": -0.72}, "gap_eV": {"r²SCAN+rVV10": 3.34, "HSE06-D3(BJ)": 4.58}, "band_edges_from_the_vacuum_eV": {"r²SCAN+rVV10": {"highest_filled": -8.92, "lowest_empty": -5.59}, "HSE06-D3(BJ)": {"highest_filled": -9.83, "lowest_empty": -5.24}}, "dipole_e_Å": 0.0}, {"state": "the arriving gas", "is": "a molecule of C₂H₃OCl", "lengths_Å": {"C137–Cl139": 1.81}, "stiff_vibrations_per_cm": [1375, 1459, 1459, 1877, 3051, 3125, 3156], "bonded_neighbours_Å": {"C137": "O138 1.18, C140 1.49, Cl139 1.81", "Cl139": "C137 1.81"}, "bader_charges_e": {"C137": 1.24, "Cl139": -0.28}, "homo_lumo_gap_eV": {"r²SCAN+rVV10": 5.43, "HSE06-D3(BJ)": 6.7}}, {"state": "the adsorbed complex", "is": "a minimum off the path, the lowest that was found with the gas whole, which may lie at another site", "energy_eV": -1.2, "lengths_Å": {"C137–Cl139": 1.73, "O138–Ga118": 2.05, "C137–Ga118": 3.0}, "stiff_vibrations_per_cm": [1371, 1438, 1475, 1701, 3004, 3114, 3174], "bonded_neighbours_Å": {"Ga118": "F134 1.78, F122 2.02, O116 1.88, O90 1.93, O138 2.05, O106 2.11", "C137": "O138 1.22, C140 1.48, Cl139 1.73", "O138": "C137 1.22, Ga118 2.05", "Cl139": "C137 1.73"}, "bader_charges_e": {"Ga118": 2.1, "C137": 1.15, "O138": -1.22, "Cl139": -0.15, "sum over the atoms from the gas": 0.09}, "gap_eV": {"r²SCAN+rVV10": 3.32, "HSE06-D3(BJ)": 4.57}, "dipole_e_Å": 0.62, "other_bonds_since_the_reactants": "Ga118–O138 formed"}, {"state": "the path's start", "is": "a minimum", "energy_eV": -0.95, "lengths_Å": {"Cl139–Ga125": 2.35, "C137–F134": 2.42, "C137–Cl139": 2.08}}, {"state": "the saddle", "is": "a saddle", "energy_eV": -0.91, "lengths_Å": {"Cl139–Ga125": 2.24, "C137–F134": 2.12, "C137–Cl139": 2.58}, "angles_deg": {"C137–Cl139–Ga125": 114, "Cl139–C137–F134": 82}, "imaginary_wavenumber_per_cm": 42, "stiff_vibrations_per_cm": [1369, 1403, 1436, 2224, 3009, 3103, 3151], "bonded_neighbours_Å": {"Ga125": "O116 1.92, O102 1.93, F109 1.98, F131 2.07, F129 2.21, Cl139 2.24", "F134": "Ga118 1.79", "C137": "O138 1.13, C140 1.44", "Cl139": "Ga125 2.24"}, "bader_charges_e": {"Ga125": 2.03, "F134": -0.71, "C137": 1.31, "Cl139": -0.54}, "gap_eV": {"r²SCAN+rVV10": 3.37, "HSE06-D3(BJ)": 4.39}, "dipole_e_Å": 0.67}, {"state": "intermediate 1", "is": "a minimum", "energy_eV": -0.93, "lengths_Å": {"Cl139–Ga125": 2.2, "C137–F134": 1.96, "C137–Cl139": 3.0}}, {"state": "the path's end", "is": "no minimum, but the point to which the atoms were dragged", "energy_eV": -0.9, "lengths_Å": {"Cl139–Ga125": 2.19, "C137–F134": 1.72, "C137–Cl139": 3.09}}, {"state": "the surface after the step", "is": "a minimum", "lengths_Å": {"Cl139–Ga125": 3.57}, "bonded_neighbours_Å": {"Ga125": "O102 1.85, O116 1.87, F109 1.93, F131 1.94, F129 1.98", "Cl139": "Ga118 2.14"}, "bader_charges_e": {"Ga125": 2.1, "Cl139": -0.56}, "gap_eV": {"r²SCAN+rVV10": 3.01, "HSE06-D3(BJ)": 4.03}, "band_edges_from_the_vacuum_eV": {"r²SCAN+rVV10": {"highest_filled": -8.52, "lowest_empty": -5.51}, "HSE06-D3(BJ)": {"highest_filled": -9.19, "lowest_empty": -5.16}}, "dipole_e_Å": 0.05, "other_bonds_since_the_reactants": "Ga118–Cl139 formed"}, {"state": "the leaving gas", "is": "a molecule of C₂H₃OF", "lengths_Å": {"C137–F134": 1.37}, "stiff_vibrations_per_cm": [1386, 1463, 1468, 1900, 3058, 3121, 3172], "bonded_neighbours_Å": {"F134": "C137 1.37", "C137": "O138 1.18, F134 1.37, C140 1.49"}, "bader_charges_e": {"F134": -0.66, "C137": 1.67}, "homo_lumo_gap_eV": {"r²SCAN+rVV10": 6.3, "HSE06-D3(BJ)": 7.74}}]}, "structures": {"about": "Positions in Å of the reacting groups and the atoms that hold them, with the vacuum along +z. The minima and saddles are r²SCAN+rVV10's. The slab is periodic in its plane, so two bonded atoms may be printed a cell apart.", "the path's start": "O102 4.33 0.04 13.75; F109 5.73 2.14 14.81; O116 2.84 2.14 14.87; Ga118 3.03 4.01 14.87; Ga125 4.25 0.99 15.40; F129 5.96 -0.12 16.09; F131 2.74 -0.03 16.28; F134 3.27 4.28 16.59; C137 3.10 2.83 18.52; O138 3.52 3.54 19.32; Cl139 4.63 1.78 17.59; C140 1.82 2.30 18.06; H141 1.69 1.33 18.54; H142 1.04 2.99 18.38; H143 1.82 2.15 16.99", "the saddle": "O102 4.33 0.06 13.78; F109 5.75 2.15 14.78; O116 2.81 2.15 14.86; Ga118 2.96 4.02 14.86; Ga125 4.25 1.03 15.44; F129 6.01 -0.12 16.12; F131 2.69 -0.03 16.29; F134 2.75 4.32 16.61; C137 2.43 3.16 18.36; O138 2.91 3.80 19.16; Cl139 4.50 1.90 17.49; C140 1.38 2.38 17.78; H141 1.19 1.53 18.44; H142 0.50 3.03 17.72; H143 1.66 2.03 16.79", "the surface after the step": "O102 4.33 -0.01 13.62; F109 5.70 2.13 14.80; O116 2.88 2.10 14.81; Ga118 3.14 3.95 14.92; Ga125 4.26 0.91 15.23; F129 5.80 0.00 16.08; F131 2.89 0.01 16.27; Cl139 3.96 4.06 16.89", "the deeper bound state": "O102 4.34 0.03 13.74; F109 5.73 2.11 14.83; O116 2.85 2.15 14.87; Ga118 3.05 4.01 14.92; Ga125 4.23 0.98 15.38; F129 6.02 -0.13 16.13; F131 2.77 -0.04 16.26; F134 4.93 2.26 19.22; C137 5.28 2.09 17.96; O138 4.46 1.53 17.27; Cl139 3.52 4.43 16.97; C140 6.61 2.63 17.64; H141 6.46 3.67 17.34; H142 7.25 2.63 18.52; H143 7.06 2.09 16.81"}, "notes_on_the_results": {"doubts": ["In the adsorbed complex, from which the barrier counts, the gas is bonded to Ga118 and not to the reacting site. It binds there by 1.20 eV in r²SCAN+rVV10, so much of that value may be its release, and not the reaction's own barrier."]}, "run_times": ["search for a molecule's low forms with the learned potential OrbMol-v2, 2 runs (7 atoms): 13 to 15 s each on 8 vCPUs (AMD EPYC).", "search for the step's paths with the learned potential PET-MAD and D3(BJ) (143 atoms): 2,969 s on 16 vCPUs (Intel Xeon).", "r²SCAN+rVV10 relaxation, with the learned potential PET-MAD choosing the steps, 12 runs (136 to 143 atoms): 41 to 251 s each on 16 vCPUs (AMD EPYC, Intel Xeon).", "r²SCAN+rVV10 single point, with a search for lower electronic states, 16 runs (136 to 143 atoms): 69 to 401 s each on 16 vCPUs (AMD EPYC, Intel Xeon).", "r²SCAN+rVV10 relaxation of a molecule in the DFT code, with the learned potential PET-MAD choosing the steps, 3 runs (7 atoms): 22 to 52 s each on 8 vCPUs (AMD EPYC, Intel Xeon).", "r²SCAN+rVV10 single point of a molecule in the DFT code, with a search for lower electronic states, 5 runs (7 atoms): 32 to 62 s each on 8 vCPUs (AMD EPYC, AMD EPYC 9755, Intel Xeon).", "r²SCAN+rVV10 search for saddles and their ends in the DFT code, with the learned potential PET-MAD choosing the steps (143 atoms): 1,221 s on 16 vCPUs (AMD EPYC).", "rev-vdW-DF2 single point of a molecule in the DFT code, with a search for lower electronic states, 4 runs (7 atoms): 23 to 40 s each on 8 vCPUs (AMD EPYC, AMD EPYC 9755, Intel Xeon).", "RPBE single point of a molecule in the DFT code, with a search for lower electronic states, 4 runs (7 atoms): 14 to 24 s each on 8 vCPUs (AMD EPYC, AMD EPYC 9755, Intel Xeon).", "HSE06-D3(BJ) single point of a molecule in the DFT code, with a search for lower electronic states, 4 runs (7 atoms): 25 to 56 s each on 8 vCPUs (AMD EPYC, AMD EPYC 9755, Intel Xeon).", "ωB97M-V single point of a molecule in the DFT code, with a search for lower electronic states, 2 runs (7 atoms): 91 to 201 s each on 8 vCPUs (AMD EPYC 9755, Intel Xeon).", "rev-vdW-DF2 single point, with a search for lower electronic states, 4 runs (136 to 143 atoms): 44 to 147 s each on 16 vCPUs (AMD EPYC, Intel Xeon).", "RPBE single point, with a search for lower electronic states, 4 runs (136 to 143 atoms): 32 to 199 s each on 16 vCPUs (AMD EPYC, Intel Xeon).", "HSE06-D3(BJ) single point, with a search for lower electronic states, 2 runs (136 atoms): 14 to 18 s each on one H200.", "ωB97M-V single point, with a search for lower electronic states, 3 runs (136 to 143 atoms): 35 to 43 s each on one H100.", "rev-vdW-DF2 single points on 3 structures in the DFT code, with a search for lower electronic states (143 atoms): 231 s on 16 vCPUs (AMD EPYC).", "RPBE single points on 3 structures in the DFT code, with a search for lower electronic states (143 atoms): 134 s on 16 vCPUs (AMD EPYC).", "HSE06-D3(BJ) single points on 3 structures in the DFT code, with a search for lower electronic states (143 atoms): 62 s on one H100.", "ωB97M-V single points on 3 structures in the DFT code, with a search for lower electronic states (143 atoms): 127 s on one H100.", "r²SCAN+rVV10 force constants by finite differences in the DFT code, 4 runs (136 to 143 atoms): 447 to 1,408 s each on 16 vCPUs (AMD EPYC, Intel Xeon).", "r²SCAN+rVV10 force constants by finite differences in the DFT code, 2 runs (7 atoms): 199 to 231 s each on 8 vCPUs (Intel Xeon).", "search for bound states with the learned potential PET-MAD and D3(BJ) (143 atoms): 498 s on 16 vCPUs (AMD EPYC).", "HSE06-D3(BJ) single point, with a search for lower electronic states, 2 runs (136 to 143 atoms): 16 to 24 s each on one H100.", "ωB97M-V single point, with a search for lower electronic states (136 atoms): 46 s on one H200.", "search for low forms with the learned potential PET-MAD and D3(BJ) (136 atoms): 863 s on 16 vCPUs (Intel Xeon).", "r²SCAN+rVV10 relaxation of a molecule in the DFT code, with the learned potential OrbMol-v2 choosing the steps, 2 runs (7 atoms): 31 to 32 s each on 16 vCPUs (AMD EPYC, Intel Xeon).", "a run of the DFT code that needed more memory, 2 runs (7 atoms): 45 to 50 s each on 8 vCPUs (AMD EPYC).", "ωB97M-V single point of a molecule in the DFT code, with a search for lower electronic states, 2 runs (7 atoms): 120 to 177 s each on 16 vCPUs (AMD EPYC 9755)."]}